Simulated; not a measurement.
{"formula": "BaAg2SnSe4", "space_group": "I222", "property": "second-order optical susceptibility", "method": {"name": "r²SCAN perturbation theory to third order, for the electrons at low frequency with the ions held, on the structure from r²SCAN+rVV10", "program": "The DFT code, with our own scripts for the figures over directions", "known_error": "The error of these figures isn't known, since our tests against measurement counted no such run."}, "notes": ["The response has local fields but no excitons, and keeps r²SCAN's own gap, which is about 0.4 eV on its k-mesh, though a mesh can miss the band edges.", "The values leave out spin–orbit coupling.", "The remaining notes are on the crystal's structure and ground state.", "r²SCAN+rVV10 puts Cu's and Ag's filled d levels too high, so such a compound's gap is typically 0.6 to 1.1 eV too narrow, and can close."], "caution": "Some of these results are doubtful; see the notes after them.", "values": {"powder_d_pm_per_V": null, "largest_d_with_pump_and_harmonic_polarised_alike_pm_per_V": null}, "structure": {"cell": {"a": 7.14, "b": 7.463, "c": 8.339}, "sites": [["Ag", "4i", 0, 0, 0.3208], ["Ba", "2b", 0.5, 0, 0], ["Sn", "2d", 0, 0.5, 0], ["Se", "8k", 0.205, 0.3019, 0.1738]], "relaxed_in": "r²SCAN+rVV10", "starting_structure": "a measured one from the Crystallography Open Database"}, "ground_state": {"method": "r²SCAN+rVV10", "program": "dft", "energy_above_hull_meV_per_atom": 0, "magnetic_order": "none"}, "notes_on_the_results": {"notes": ["This run failed a check, so its figures are only in these notes, as calculated, and aren't given as values. In r²SCAN+rVV10 the least direct gap is only 0.60 eV, under our limit of 0.7 eV, below which a response of third order depends strongly on the gap, and may not be converged.", "d = χ⁽²⁾/2 in pm/V, with x, y and z along a, b and c: d₁₄ = −19.6, and symmetry gives the rest.", "Kurtz and Perry's root mean square over orientations, as for a powder, is 16.6 pm/V. With the pump and its harmonic polarised alike, d reaches 22.6 pm/V, at θ = 55° from z and φ = 45° from x.", "The electrons' refractive index at low frequency is 2.821 for light polarised along a, 2.700 along b and 2.512 along c. Miller's ratio, the powder's d over the cube of the mean susceptibility of 6.19, is 0.070 pm/V."]}, "run_times": {"this_property": ["r²SCAN DFPT Raman tensors and χ⁽²⁾ with their ground state (8 atoms, 4×4×4 k-mesh, 9×9×9 k-mesh for the density and further k-points of its own for the field's response): 15 min on 16 vCPUs (AMD EPYC)."]}}